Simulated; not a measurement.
{"material": "amorphous As₃₇Ge₃₂Te₃₁", "family": "selector and phase-change alloys", "design": {"base": "Ge", "second": "As", "second_percent": 37, "third": "Te", "third_percent": 31, "fourth": null, "fourth_percent": 0}, "nominal_atomic_percent": {"As": 37.0, "Ge": 32.0, "Te": 31.0}, "method": "One cell of this glass, which learned potentials quenched from the melt and DFT then relaxed. One cell's values scatter about the glass's. The melts were cooled under a load, which was chosen to bring six trial glasses near their measured densities. So fast a quench leaves more disorder than a real glass has, and the composition may really crystallise or unmix. VASP then calculated the cells in r²SCAN+rVV10 at one k-point, without spin. A cell counts as relaxed if no force is over 0.15 eV/Å. A learned potential proposes how the ions follow a strain or a field, and directions in which it slides are pinned. That can leave one cell's modulus a fifth too high. The moduli are Voigt's averages, an upper bound. Neighbours are counted within 0.4 Å of the sum of their covalent radii but not across four-membered rings, and their means are over the atoms. The mean bond length averages each kind of bond's median. The formation energy is from the elements' crystals and molecules, whose runs had their own cutoff and k-meshes, with no correction. The electrons' responses are plain r²SCAN's. The spectrum is of independent electrons on a finer mesh, with the empty bands raised by HSE06's shift. Tauc's line is fitted where α is 100,000 to 400,000 per cm. The index is at 1550 nm, from that spectrum alone. The index leaves out the defects' absorption, below the Tauc gap or under 0.25 eV in r²SCAN. A nearly gapless cell's index can be a fifth from the others'.", "check_against_measurements": {"summary": "Against measurements on chalcogenide films and glasses, this method's mean error, and its root-mean-square error in a change, were: density 3% low and 4% (32 cases, and 1 with no value); Young's modulus 14% low and 20% (32 cases); index 7% high and 11% (18 cases); dielectric constant κ 4% high and 24% (8 cases, and 2 with no value); Tauc gap 22% low and 29% (27 cases). Over amorphous materials of all sorts, they were 1% high and 2% for 50 bond lengths, and 1% high and 13% for 53 coordination numbers. Between like materials the Tauc gap did no better than predicting no change. There were too few cases to judge dielectric constant κ. No formation energy or thermal conductivity was compared.", "properties": {"density": {"bar": "met", "least_change_taken_as_resolved": "10%"}, "Young's modulus": {"bar": "missed, with an error in a change of 20%, against a bar of 13% and 44% for predicting no change", "least_change_taken_as_resolved": "22%"}, "refractive index": {"bar": "missed, with an error in a change of 11%, against a bar of 3.5% and 22% for predicting no change", "least_change_taken_as_resolved": "13%"}, "mean bond length": {"bar": "missed, with an error in a change of 2.7% among films, against a bar of 2% and 22% for predicting no change", "least_change_taken_as_resolved": "4%"}, "mean coordination number": {"bar": "missed, with an error in a change of 13% (15% among films), against a bar of 10% and 69% for predicting no change", "least_change_taken_as_resolved": "17%"}}, "failed": {"Tauc gap, between like materials": "an error in a change of 29%, against a bar of 9% and 24% for predicting no change"}}, "doubts": ["Its gap in r²SCAN is under 0.25 eV on the spectrum's finer mesh, and defect levels often inflate such a cell's ε∞, which here is 16.0."], "atoms_in_the_cell": {"As": 36, "Ge": 31, "Te": 30}, "density_g_per_cm3": 5.253, "youngs_modulus_gpa": 26.27, "mean_coordination": 3.01, "mean_bond_length_angstrom": 2.588, "formation_energy_ev_per_atom": 0.086, "static_dielectric_constant": 20.951, "refractive_index": 4.538, "tauc_gap_ev": 0.57, "bulk_modulus_gpa": 22.993, "shear_modulus_gpa": 10.03, "electronic_dielectric_constant": 16.011, "hse06_gap_between_levels_at_gamma_ev": 0.632, "failures": [], "structure_from_the_learned_potential": {"cubic_cell_side_angstrom": 14.163, "positions_angstrom": {"As": [[1.069, 2.87, 6.66], [10.062, 8.173, 9.236], [12.02, 2.252, 11.949], [13.746, 8.258, 0.387], [9.658, 4.298, 8.615], [2.043, 10.904, 1.709], [9.22, 8.068, 1.891], [6.403, 7.282, 4.044], [8.985, 1.376, 7.109], [6.841, 8.838, 2.082], [1.486, 13.321, 1.711], [11.753, 5.214, 7.542], [1.367, 12.426, 9.866], [13.691, 2.052, 13.824], [12.194, 0.034, 10.863], [6.205, 6.53, 7.457], [2.452, 3.577, 1.948], [13.815, 10.649, 1.03], [5.172, 11.538, 1.186], [3.219, 7.421, 6.171], [3.932, 5.525, 7.604], [9.201, 6.045, 10.267], [6.724, 2.318, 6.76], [12.187, 10.537, 11.336], [6.913, 1.691, 4.304], [12.539, 6.446, 11.171], [13.222, 4.373, 0.535], [3.455, 14.145, 5.855], [7.611, 5.376, 3.026], [1.735, 2.671, 12.849], [3.674, 4.086, 4.054], [8.111, 0.681, 12.551], [2.247, 7.378, 2.266], [2.927, 5.642, 0.664], [12.302, 7.294, 8.832], [0.118, 3.879, 2.73]], "Ge": [[3.34, 0.759, 2.158], [0.852, 6.557, 11.43], [11.464, 12.838, 7.294], [1.075, 5.013, 13.369], [0.398, 6.212, 3.51], [0.139, 0.34, 9.637], [7.716, 4.593, 7.022], [8.999, 4.807, 4.98], [10.326, 1.275, 13.452], [5.078, 10.237, 9.337], [1.44, 2.293, 10.443], [13.334, 10.821, 3.466], [6.822, 6.571, 9.817], [5.273, 13.303, 7.3], [4.956, 0.22, 3.958], [3.661, 13.343, 9.251], [12.033, 8.416, 12.73], [8.135, 4.503, 13.992], [4.814, 8.487, 12.455], [0.948, 12.56, 5.999], [5.909, 3.604, 3.154], [9.55, 13.612, 10.226], [7.266, 0.885, 0.832], [12.925, 12.527, 12.61], [2.902, 6.612, 9.721], [11.163, 10.377, 4.684], [10.706, 6.411, 5.662], [8.151, 13.363, 6.103], [3.54, 2.337, 6.826], [8.726, 12.617, 1.833], [3.957, 6.563, 3.942]], "Te": [[4.804, 5.831, 11.455], [9.613, 7.536, 13.447], [10.554, 13.066, 4.686], [7.404, 11.327, 13.983], [0.738, 6.662, 6.049], [6.329, 12.09, 3.56], [13.581, 0.831, 7.186], [0.65, 4.178, 8.871], [4.674, 13.902, 0.122], [2.686, 9.229, 9.532], [12.1, 7.208, 3.474], [11.541, 13.45, 0.528], [1.652, 10.222, 4.262], [9.752, 2.776, 1.306], [7.874, 3.103, 11.623], [1.388, 12.911, 12.493], [5.372, 10.657, 6.821], [1.371, 8.835, 12.634], [3.89, 1.79, 9.647], [9.03, 11.821, 8.123], [9.293, 8.352, 6.739], [10.385, 10.385, 1.857], [10.297, 2.545, 5.084], [5.22, 12.225, 11.017], [9.742, 11.342, 11.712], [5.778, 3.171, 0.545], [6.006, 7.184, 0.293], [13.066, 10.735, 6.994], [6.981, 9.033, 10.651], [13.894, 13.515, 3.673]]}}, "structure_relaxed_by_dft": {"cubic_cell_side_angstrom": 14.051, "positions_angstrom": {"As": [[1.005, 2.902, 6.527], [9.953, 8.102, 9.138], [11.867, 2.237, 11.818], [13.643, 8.186, 0.365], [9.562, 4.153, 8.58], [1.982, 10.938, 1.482], [9.03, 8.09, 1.906], [6.286, 7.214, 3.983], [9.038, 1.338, 6.959], [6.618, 8.754, 1.993], [1.378, 13.298, 1.525], [11.619, 5.086, 7.435], [1.419, 12.371, 9.657], [13.491, 2.078, 13.719], [12.174, 14.037, 10.845], [6.181, 6.451, 7.362], [2.421, 3.625, 1.876], [13.59, 10.562, 1.079], [5.164, 11.385, 0.918], [3.181, 7.403, 6.12], [3.892, 5.456, 7.493], [9.119, 5.948, 10.186], [6.67, 2.146, 6.702], [12.302, 10.458, 11.193], [6.797, 1.533, 4.213], [12.367, 6.33, 11.092], [13.117, 4.431, 0.509], [3.414, 14.037, 5.821], [7.512, 5.32, 2.962], [1.691, 2.612, 12.739], [3.617, 4.068, 3.997], [7.981, 0.563, 12.461], [2.143, 7.401, 2.249], [2.917, 5.723, 0.668], [12.184, 7.173, 8.727], [0.118, 3.84, 2.697]], "Ge": [[3.215, 0.807, 2.094], [0.809, 6.544, 11.348], [11.432, 12.694, 7.679], [1.099, 4.992, 13.239], [0.318, 6.189, 3.475], [0.136, 0.393, 9.491], [7.611, 4.44, 6.979], [8.872, 4.71, 4.914], [10.176, 1.259, 13.338], [5.081, 10.153, 9.227], [1.437, 2.331, 10.329], [13.393, 10.653, 3.639], [6.735, 6.501, 9.759], [5.345, 13.201, 7.186], [4.812, 0.083, 3.817], [3.691, 13.281, 9.136], [11.925, 8.367, 12.591], [8.038, 4.492, 13.65], [4.716, 8.452, 12.342], [1.394, 12.45, 5.801], [5.84, 3.511, 3.104], [9.523, 13.607, 10.23], [7.142, 0.854, 0.873], [12.982, 12.386, 12.634], [2.787, 6.464, 9.586], [11.456, 10.02, 5.385], [10.576, 6.332, 5.573], [8.157, 13.188, 6.001], [3.521, 2.37, 6.763], [8.776, 12.626, 1.853], [3.867, 6.519, 3.88]], "Te": [[4.69, 5.781, 11.366], [9.489, 7.645, 13.319], [10.718, 12.713, 5.028], [7.56, 11.376, 13.83], [0.636, 6.887, 5.977], [6.03, 11.812, 3.429], [13.265, 1.059, 7.159], [0.656, 4.256, 8.722], [4.678, 13.888, 0.097], [2.66, 9.091, 9.386], [11.863, 7.037, 3.315], [11.306, 13.344, 0.609], [2.065, 10.345, 4.124], [9.699, 2.986, 1.139], [7.612, 2.924, 11.412], [1.582, 12.829, 12.306], [5.387, 10.548, 6.696], [1.355, 8.85, 12.519], [3.917, 1.849, 9.572], [8.783, 11.808, 8.25], [9.166, 8.329, 6.627], [10.0, 10.321, 2.727], [10.191, 2.431, 4.809], [5.166, 12.083, 10.974], [9.861, 11.247, 11.567], [5.699, 3.15, 0.473], [6.112, 7.083, 0.108], [12.892, 10.485, 7.678], [6.992, 8.975, 10.55], [13.942, 13.405, 3.698]]}}, "run_times": ["melt and quench on a learned NEP in LAMMPS, and an anneal on PET-MAD-S 1.6, 6 runs (97 to 103 atoms): 855 to 1,294 s each on 4 vCPUs (AMD EPYC).", "r²SCAN+rVV10 relaxation in VASP, 6 runs (97 to 103 atoms): 460 to 2,502 s each on 16 vCPUs (AMD EPYC, Intel Xeon).", "r²SCAN response to a field in VASP, 4 runs (97 to 103 atoms): 1,458 to 4,630 s each on 16 vCPUs (AMD EPYC, Intel Xeon).", "r²SCAN+rVV10 force constants in VASP, 4 runs (97 to 103 atoms): 413 to 807 s each on 16 vCPUs (AMD EPYC, Intel Xeon).", "r²SCAN+rVV10 elastic constants in VASP, 6 runs (97 to 103 atoms): 541 to 870 s each on 16 vCPUs (AMD EPYC, Intel Xeon).", "HSE06 levels in VASP, 4 runs (97 to 103 atoms): 185 to 278 s each on 16 vCPUs (AMD EPYC).", "r²SCAN optical spectrum in VASP, 4 runs (97 to 103 atoms): 397 to 654 s each on 16 vCPUs (AMD EPYC, Intel Xeon)."]}